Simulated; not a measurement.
{"what": "One He atom of 8 eV hits bare W(100), along the normal, as an ion from a plasma would", "aimed_at": "point 20 of an evenly scattered sequence", "series": "Other records change one of the energy, the projectile, the angle, the aim and the surface.", "method": "Born–Oppenheimer dynamics on r²SCAN forces from plane-wave PAW DFT in VASP, at a cutoff of 400 eV, with the PAW files W_sv_GW and He_GW, one k-point off Γ, Gaussian smearing of 0.2 eV and no dipole correction. Our script moved the atoms by velocity Verlet, with a varying time step. The slab was relaxed in r²SCAN, to forces of 0.04 eV/Å, and starts at rest, with no thermal or zero-point motion. The He arrives as a neutral atom with 8 eV far from the surface, and stands for an ion that has been neutralised on its way in. The atoms at the slab's back are on weak springs, with friction and a mass of at least 16 daltons, so that they take up the shock as a deep solid would. Atoms over 3.6 Å to the side of the first contact have a weaker friction, which takes up what would have spread sideways, unless the projectile has touched them or they're off their sites. Spin-polarised states are tried as atoms come loose, but only for H and for those with two or more unpaired electrons when free, and not always for fast ones, which can be taken out from 1 Å beyond a bond's length. If a trial's state is lower, and the atom or group that gains the moment is loose, that gets the difference back as motion, having been pulled back by too high a state. Otherwise the difference is lost. Whatever comes clear of the slab is taken out of the cell, and its energy is corrected for the rest of its way by calculating it and the slab apart. The run ends 60 fs after the last atom had 1 eV or was on its way out, or at a limit of time or steps. It goes on for up to 510 fs after the hardest collision while a halogen, or a projectile heavier than He, is driven in and most of the energy is potential, since it may then rebound. If a bond has changed, an atom other than H is over 2 Å from its place, or the slab has gained or lost an atom, it's then relaxed with its back held, which is a sudden quench.", "surface": "The slab was cut from the bulk crystal, with 7 atomic layers. The lowest 2 are held at the bulk's places. The cell is narrower than the usual one, in which the electrons converged too slowly. That should matter little, since He of this energy hardly moves W. For this impact it was thickened by 1.6 Å of its crystal. The cell is W₆₄, over 80 Å², and 11.1 Å thick. Here only 8 atoms count as its back, and the rest are free. In r²SCAN its top layer relaxed into the c(2×2) zigzag, with its atoms 0.28 Å to either side of their ideal places.", "known_errors": "This is one trajectory, and no yield or mean. The first collision changes smoothly with the aim and the energy, but what leaves and what damage stays can change wholly with a shift of a few tenths of an Å, as a real surface's vibrations would bring. The surface is undamaged, where one under a plasma is soon disordered. The electrons stay in their ground state, so an ion's neutralisation energy and any heating of the electrons are left out. Along the part of its path that lies no more than 1 Å outside the slab, Lindhard and Scharff's formula puts the projectile's loss to them at 0.4 eV (5% of its energy), which is only a rough guide for so slow an atom. The usual cells' sizes and frictions were tested with the learned potential NEP89 and a ZBL repulsion, on 780 impacts of Ar at 25 to 75 eV on 13 surfaces, against cells of about 800 to 1,500 atoms, which for the amorphous ones were wider but no deeper. The projectile's fate was the same in 97%, and the energy that it kept differed by a mean 0.4% of the impact's. Where either cell lost an atom off its top, both lost as many in about 70%. The counts of broken bonds differed by 28% of their mean. In r²SCAN this method passed our check against measured scattering and trapping of noble gases on Pt and W, which doesn't test damage or sputtering. For Xe of 4 to 14 eV on Pt(111), the 89 of 96 trajectories that left at the measured angles lost a mean 47% of their energy, against 53% measured at 800 K (Rettner, Barker and Bethune, Phys. Rev. Lett. 67, 2183 (1991), read off a later replot). Their mean error was 11% of the loss, and 34% of its larger changes, of which 94% had the right sign. That met the mark that we had set beforehand. Of He atoms of 8, 15 and 25 eV on W(100), in a narrower cell of 64 atoms with the c(2×2) reconstruction, 0 of 32, 4 of 32, 9 of 32 weren't reflected, which a thin slab and a short run overstate, against 1%, 6%, 20% measured (van Gorkum and Kornelsen, Radiat. Eff. 52, 25 (1980)). That met the mark that we had set beforehand.", "depths": "Depths count down from the host's top, which is the highest atom of its own elements in the slab at rest, outside any loose molecule, and are negative above that. Bonds are judged by distance.", "first_atoms_near_the_line_of_flight_in_r²SCAN": [{"atom": "W", "depth_Å": 0.0, "off_the_line_by_Å": 1.65, "bonded_to": "9 W", "its_shortest_bond_Å": 2.49, "Bader_charge_e": -0.11}, {"atom": "W", "depth_Å": 0.0, "off_the_line_by_Å": 1.8, "bonded_to": "9 W", "its_shortest_bond_Å": 2.49, "Bader_charge_e": -0.11}, {"atom": "W", "depth_Å": 1.5, "off_the_line_by_Å": 0.58, "bonded_to": "13 W", "its_shortest_bond_Å": 2.49, "Bader_charge_e": 0.07}, {"atom": "W", "depth_Å": 3.1, "off_the_line_by_Å": 1.84, "bonded_to": "14 W", "its_shortest_bond_Å": 2.71, "Bader_charge_e": 0.02}], "outcome_in_r²SCAN": "The He is reflected, and keeps 7.28 eV (90.9% of its energy). Nothing else leaves within 114 fs. No bond is left broken or new.", "the_trajectory_in_r²SCAN": {"fs": 114, "steps": 78, "the_projectile's_greatest_depth_Å": 0.18, "its_closest_approaches_Å": {"W": 1.4}, "what_came_clear": [{"what": "He", "through": "the top", "clear_after_fs": 50, "kinetic_energy_far_away_eV": 7.28, "degrees_from_the_normal": 26, "turned_by_degrees": 154, "cost_of_the_rest_of_its_way_when_taken_out_eV": -0.01}], "greatest_kinetic_energy_of_one_of_the_slab's_atoms_eV": {"W": {"in_the_trajectory": 0.37, "from_a_head-on_collision_of_two_free_atoms": 0.67}}, "where_the_energy_is_at_the_end_eV": {"the_motion_of_all_that_left": 7.27, "the_motion_of_all_that_stayed": 0.36, "potential_energy": 0.32, "taken_up_by_friction": 0.02, "lost_by_the_total's_error": 0.02}, "some_steps": {"columns": ["fs", "the projectile's depth, Å", "its kinetic energy, eV", "its nearest atom, Å", "the slab's kinetic energy, eV", "the potential energy, eV"], "rows": [[0.7, -3.07, 7.93, "W 3.49", 0.0, 0.07], [4.0, -2.42, 7.74, "W 2.93", 0.0, 0.26], [7.4, -1.77, 7.28, "W 2.42", 0.0, 0.72], [11.0, -1.13, 6.25, "W 2.00", 0.0, 1.75], [15.0, -0.49, 4.16, "W 1.74", 0.01, 3.85], [21.4, 0.16, 0.54, "W 1.41", 0.15, 7.35], [22.4, 0.18, 0.36, "W 1.40", 0.21, 7.49], [28.7, -0.31, 3.98, "W 1.86", 0.53, 3.51], [33.0, -0.89, 5.78, "W 2.09", 0.57, 1.66], [36.7, -1.48, 6.65, "W 2.37", 0.55, 0.81], [43.8, -2.64, 7.19, "W 3.03", 0.45, 0.35], [47.3, -3.23, 7.25, "W 3.49", 0.39, 0.35], [89.6, null, null, null, 0.23, 0.47]]}}, "the_hardest_collision": {"about": "The step with the greatest force on the projectile, before anything had left. Its potential energy counts from the slab at rest and the projectile far away, and is a single point in each method on r²SCAN's structures. ", "fs": 22.4, "depth_Å": 0.18, "nearest_atom": "W", "distance_Å": 1.4, "r²SCAN_force_eV_per_Å": 14.8, "the_projectile's_kinetic_energy_eV": 0.36, "potential_energy_eV": {"r²SCAN": 7.5, "r²SCAN+rVV10": 7.43, "PBEsol": 7.09, "RPBE": 7.93}, "the_methods'_spread": "0.84 eV, which is 10% of the impact's energy", "potential_energy_in_tests_eV": {"r²SCAN with a cutoff of 600 eV": 7.45}}, "starting_structure": {"about": "36 atoms at and beneath the first contact, relaxed in r²SCAN. All places are in Cartesian Å, with x and y from the aim, and z from the host's top. The line of flight crosses x = y = 0 at z = 2.00.", "cell": [[0.0, 8.942, 0.0], [-8.942, -4.471, 0.0], [0.0, 0.0, 25.1]], "atoms": ["W 0.41 -1.60 0.00", "W -1.80 0.08 0.00", "W 2.67 0.08 0.00", "W 0.41 2.88 0.00", "W -4.06 -1.59 0.00", "W -1.80 -4.39 0.00", "W -4.06 2.88 0.00", "W 2.67 -4.38 0.00", "W 0.42 0.40 -1.50", "W -1.81 -1.91 -1.50", "W -1.81 2.56 -1.50", "W 2.66 -1.91 -1.50", "W 2.66 2.56 -1.50", "W -4.05 0.40 -1.50", "W 0.42 -4.07 -1.50", "W 4.89 0.40 -1.50", "W -1.80 0.35 -3.10", "W 0.43 -1.86 -3.10", "W 0.43 2.62 -3.10", "W 2.67 0.35 -3.10", "W -4.04 -1.85 -3.10", "W -1.80 -4.12 -3.10", "W -4.04 2.62 -3.10", "W 2.67 -4.12 -3.10", "W 0.43 0.37 -4.66", "W -1.80 -1.87 -4.66", "W -1.80 2.60 -4.66", "W 2.67 -1.87 -4.66", "W 2.67 2.60 -4.66", "W -4.04 0.37 -4.66", "W 0.43 -4.10 -4.66", "W 4.90 0.37 -4.66", "W -1.80 0.37 -6.27", "W 0.44 -1.86 -6.27", "W 0.44 2.61 -6.27", "W 2.67 0.37 -6.27"]}, "run_times": ["r²SCAN relaxation in VASP, 3 runs (64 atoms): 2,251 to 3,655 s each on 32 vCPUs (AMD EPYC).", "single points of a free atom or molecule in VASP, in several spin states (r²SCAN), 2 runs (1 atoms): 33 to 42 s each on 16 vCPUs (AMD EPYC).", "a leg of a r²SCAN trajectory in VASP (65 atoms): 6,104 s on 32 vCPUs (Intel Xeon).", "single points in VASP (r²SCAN, r²SCAN+rVV10, PBEsol, RPBE), 2 runs (64 to 65 atoms): 873 to 1,292 s each on 32 vCPUs (AMD EPYC, Intel Xeon).", "single points of a free atom or molecule in VASP, in several spin states (r²SCAN, r²SCAN+rVV10, PBEsol, RPBE) (1 atoms): 79 s on 16 vCPUs (AMD EPYC).", "r²SCAN single point in VASP, with Bader's charges by critic2 (64 atoms): 726 s on 32 vCPUs (Intel Xeon).", "single point in VASP (r²SCAN), 2 runs (64 to 65 atoms): 1,403 to 1,729 s each on 32 vCPUs (AMD EPYC)."]}